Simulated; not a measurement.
{"material": "amorphous Si₈₇Al₁₃ oxynitride with 87% N", "nominal_atomic_percent": {"Al": 5.54, "N": 49.95, "O": 7.46, "Si": 37.05}, "how_its_cells_were_made": "The learned potential PET-MAD-S 1.6 cooled 6 melts of about 101 atoms (starting temperature 4000 to 4200 K) at 89 to 92 K/ps, with its pressure corrected to DFT's, to 45% of their starting temperature, and then to 300 K in a few ps. VASP, in r²SCAN+rVV10 without spin, then relaxed each glass's atoms and volume at 0 K. Springs kept the hot anions from pairing. So fast a quench leaves more disorder than a real glass has, and the composition may really crystallise or unmix.", "cell": "Number 6 of 6. One cell's values scatter about the glass's.", "atoms_in_the_cell": {"Al": 6, "N": 52, "O": 7, "Si": 38}, "structure": {"method": "A learned potential's quench, last relaxed in r²SCAN+rVV10 by our DFT code.", "cubic_cell_side_angstrom": 10.581, "positions_angstrom": {"Al": [[2.78, 4.81, 8.32], [4.23, 8.18, 8.44], [8.61, 8.47, 2.69], [5.96, 9.01, 5.83], [4.94, 1.38, 0.27], [2.36, 0.12, 9.2]], "N": [[3.01, 9.48, 8.03], [0.73, 10.0, 4.02], [8.76, 10.41, 5.53], [3.26, 5.66, 1.7], [4.46, 4.03, 8.5], [7.86, 5.11, 1.46], [3.95, 2.82, 0.98], [4.36, 7.94, 6.43], [1.29, 1.63, 5.65], [2.46, 1.99, 8.5], [6.22, 6.41, 8.32], [6.2, 9.23, 4.02], [5.28, 1.33, 9.06], [6.36, 6.76, 2.78], [3.61, 6.37, 9.1], [4.01, 2.19, 6.53], [2.74, 5.48, 4.74], [8.43, 5.44, 6.9], [1.4, 6.88, 0.22], [7.8, 2.5, 2.64], [7.99, 4.73, 4.16], [7.14, 7.48, 0.25], [6.05, 0.26, 6.47], [1.56, 4.41, 9.66], [1.7, 8.25, 5.79], [3.39, 10.42, 5.24], [9.51, 5.66, 9.98], [5.92, 9.13, 8.76], [10.5, 4.01, 4.97], [1.19, 1.95, 0.5], [0.44, 6.49, 8.2], [7.35, 7.93, 6.27], [6.19, 0.97, 1.67], [8.78, 2.53, 6.01], [3.99, 7.32, 3.83], [4.59, 9.38, 2.22], [10.31, 2.07, 9.04], [7.84, 0.88, 8.17], [5.39, 5.29, 0.33], [9.7, 7.93, 1.28], [1.24, 7.22, 3.05], [5.74, 5.74, 5.46], [2.57, 1.34, 3.0], [7.87, 3.37, 9.78], [5.41, 1.35, 4.03], [8.61, 7.71, 8.89], [8.87, 0.93, 0.23], [5.48, 4.09, 2.93], [9.5, 8.2, 4.27], [3.36, 0.35, 0.31], [8.58, 10.29, 2.67], [1.92, 4.11, 6.86]], "O": [[0.74, 10.21, 9.76], [9.79, 3.8, 1.52], [10.01, 1.58, 3.81], [9.92, 8.39, 6.88], [1.77, 9.17, 1.48], [3.78, 8.14, 0.19], [0.34, 6.25, 5.7]], "Si": [[1.29, 4.92, 5.52], [9.28, 6.26, 8.22], [8.01, 1.03, 6.47], [10.55, 0.9, 10.39], [4.42, 4.36, 1.51], [4.69, 0.99, 5.56], [0.81, 7.84, 1.49], [6.23, 0.18, 8.25], [6.37, 5.31, 3.88], [2.0, 0.57, 4.32], [4.15, 6.53, 5.32], [6.89, 6.34, 6.68], [2.71, 6.35, 3.23], [8.79, 8.68, 5.76], [9.65, 10.57, 3.98], [6.92, 7.83, 9.12], [0.62, 7.42, 6.8], [8.04, 1.01, 1.72], [0.67, 5.8, 9.75], [0.7, 8.31, 4.3], [4.28, 2.4, 8.23], [5.57, 10.52, 3.03], [8.74, 4.29, 0.24], [2.62, 1.7, 1.41], [1.2, 2.78, 9.56], [5.13, 5.38, 9.2], [5.28, 8.09, 3.14], [3.02, 9.16, 6.37], [10.37, 2.33, 5.18], [8.54, 4.03, 2.62], [6.1, 2.44, 2.9], [3.09, 6.63, 0.2], [3.33, 9.45, 1.11], [6.6, 6.16, 1.18], [2.29, 2.45, 6.75], [8.87, 4.28, 5.61], [8.85, 7.3, 10.56], [8.61, 1.96, 9.34]]}}, "density": {"method": "The volume that VASP's r²SCAN+rVV10 gave after the learned potential's quench.", "known_error": "It was 4% from the measured density (root mean square) in 45 oxide glasses and dense films.", "g_per_cm3": 2.9}, "thermal_conductivity": {"method": "Calculated by the harmonic theory of Allen and Feldman, in r²SCAN+rVV10 without spin, by our plane-wave PAW DFT code. That relaxed the cell's atoms again at its volume, to 0.003 eV/Å, and found its force constants by perturbation theory, at 500 eV and Γ. They were interpolated to 4×4×4 wavevectors, with the long-ranged forces of the Born charges. A mode's diffusivity sums its couplings to the others by the heat flux, and we gave that sum's delta function a Gaussian's standard deviation of 1.8 meV, which is four spacings of the lower half of the modes. The modes have Bose–Einstein statistics, and the structure is frozen at every temperature. Anharmonicity, the long free paths of sound waves, any electrons' heat and a film's interfaces are left out.", "known_error": "It usually reads low, and it failed its check on films. For about 55 bulk oxide glasses at room temperature, it gave a median 0.8 of the measured value, and 0.65 to 1.1 for eight in ten. About a quarter of those were measured as diffusivities, which we multiplied by our own heat capacities. For 19 oxide and nitride films the median was 0.8 too, but that range was 0.5 to 1.6, and it predicted the changes between one laboratory's films no better than assuming none. In–Zn and In–Ga–Zn oxides read 0.45 to 0.75, and no oxide of Hf or Zr could be checked. Other temperatures are nearly unchecked, and the cold values can be much lower still, as Si₃N₄'s was at 100 K.", "cautions": ["Some of these results are doubtful; see the notes after them."], "at_300_k_w_per_m_k": 1.3, "along_x_y_and_z_at_300_k_w_per_m_k": [1.25, 1.31, 1.33], "by_temperature_w_per_m_k": {"100 K": 0.463, "150 K": 0.757, "200 K": 0.988, "250 K": 1.16, "300 K": 1.3, "400 K": 1.48, "500 K": 1.59, "600 K": 1.66}, "notes_on_the_results": {"cautions": ["In this cell, halving or doubling the Gaussian changes the value at 100 K by 14%."]}}, "dielectric_response": {"method": "Perturbation theory in r²SCAN+rVV10 by our DFT code, on a shifted 2×2×2 mesh, with the ions' part from the harmonic modes at Γ. One soft mode can dominate that part in a cell.", "known_error": "These weren't themselves checked against measurements. In 356 oxide cells both constants were a median 2% above those of a method in VASP, whose static constant erred by about 25% against measured oxides. That one was 1.6 to 1.8 times too high for five of nine films with much La or Zr, and only 0.4 to 0.6 of the four highest measured constants, those of Nb₂O₅, SrTa₂O₆, LaLuO₃ and a bismuth borate.", "electronic_dielectric_constant": 3.83, "static_dielectric_constant": 8.16, "mean_born_charges_e": {"Al": 2.77, "N": -2.4, "O": -1.91, "Si": 3.2}}, "run_times": ["r²SCAN+rVV10 relaxation, perturbation theory with a field and Allen–Feldman sums in our DFT code (103 atoms): 336 s on 16 vCPUs (AMD EPYC)."]}